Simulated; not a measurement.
{"formula": "Nb2CoAl3", "space_group": "P6_3/mmc", "property": "orbital make-up of the electronic states", "method": {"name": "r²SCAN, with Löwdin's projections of the states", "program": "our DFT code", "known_error": "In our tests on 61 crystals, our DFT code and VASP agreed within 0.05 eV on a centre and 1 point on a share nine times in ten, but another choice of orbitals often changes a share by 10 to 60% of itself, and typically moves a centre by 0.1 eV, or by 0.3 for an early metal's d and 0.7 for a metal's p."}, "notes": ["Our DFT code projects the states on free atoms' orbitals, made orthogonal by Löwdin's method, and our own script averages over energy, so counts and shares are approximate.", "A shell's centre is the mean energy of the middle 80% of its filled states, over all its element's atoms, and its marks are the means around their 10% and 90% points. Its count includes its share of the bonds, so a formally empty shell has one too.", "Energies are from the Fermi level, and states are counted down to −12 eV, or −17 for Nb 4d and Al 3p. A shell may have gaps between its marks, so its centre is a mean and needn't be a level. Weight in a distant band can pull a mark far out, and the centre too.", "Densities of states are of both spins, and are converged to about 5%, except beside narrow peaks and in dips. Those at the Fermi level are averaged over about 0.1 eV, so beside a steep edge they take in its tail.", "The rest of the states lies in shells that aren't named, such as most elements' outer s, or in no orbital, as between the atoms. Most metals' empty p shells aren't projected on, so their neighbours' counts and shares take in part of that weight.", "The remaining notes are on the crystal's structure and ground state.", "r²SCAN can give a metal moments that are too large, or that the real one lacks, and can choose the wrong order."], "caution": "The crystal's structure or ground state is in some doubt; see the notes after the results.", "values": {"filled_shells": {"Nb 4d": {"electrons_per_atom": 4.3, "centre_eV": -1.89, "lower_mark_eV": -4.7, "upper_mark_eV": -0.5}, "Co 3d": {"electrons_per_atom": 7.9, "centre_eV": -1.93, "lower_mark_eV": -3.4, "upper_mark_eV": -0.7}, "Al 3p": {"electrons_per_atom": 2.3, "centre_eV": -3.56, "lower_mark_eV": -7.4, "upper_mark_eV": -1.1}}, "states_at_the_fermi_level_per_eV_per_atom": 0.63, "mean_states_per_eV_per_atom_in_ranges_from_the_fermi_level": {"−1.5 to 0 eV": 0.94, "−0.3 to 0 eV": 0.54, "0 to 0.3 eV": 0.62, "0 to 1.5 eV": 0.44}, "shares_at_the_fermi_level_percent": {"Nb 4d": 40, "Co 3d": 38, "Al 3p": 17, "the rest": 5}, "states_at_the_fermi_level_per_eV_per_atom_of_its_element": {"Nb 4d": 0.75, "Co 3d": 1.43, "Al 3p": 0.21}}, "structure": {"cell": {"a": 5.117, "c": 7.821}, "sites": [["Nb", "4f", "1/3", "2/3", 0.0695], ["Co", "2a", 0, 0, 0], ["Al", "6h", 0.833, 0.666, 0.25]], "relaxed_in": "r²SCAN", "starting_structure": "a calculated one from the Open Quantum Materials Database"}, "ground_state": {"method": "r²SCAN", "program": "our DFT code", "energy_above_hull_meV_per_atom": 0, "magnetic_order": "antiferromagnetic", "kind_of_order_is_decided_in_this_method": false}, "notes_on_the_results": {"notes": ["Within 1.5 eV of the Fermi level the density of states, per eV and atom and averaged over about 0.1 eV, is highest (1.73) at −0.95 eV. It stays above half of that from −2.08 to −0.63 eV, which reaches beyond those 1.5 eV. Within 1.5 eV of the Fermi level it is lowest (0.29) at +1.25 eV.", "The remaining notes are on the crystal's structure and ground state.", "The magnetic order is undecided, since the lowest states are too close to rank with confidence."]}, "run_times": {"this_property": ["Our DFT code, r²SCAN single point with density of states (12 atoms, 320 k-points, 2,025-point k-mesh for the density of states, spin-polarised): 44 s on 16 vCPUs (AMD EPYC)."]}}